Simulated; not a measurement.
{"formula": "CaPtH6", "space_group": "R-3m", "property": "effective masses", "method": {"name": "r²SCAN without spin–orbit coupling or phonons, as the bare bands' conductivity masses, averaged over each edge's carriers at 300 K", "program": "The DFT code and BoltzTraP2 26.3.1", "known_error": "In our tests against HSE06 with spin–orbit coupling, r²SCAN's mean masses were 8% off for the electrons of 12 semiconductors and 13% off for the holes of nine, which were mostly too light."}, "notes": ["A carrier's mass is the harmonic mean over directions.", "The distance to the next band is the least at one k-point, among the states within 0.1 eV of the edge.", "Spin–orbit coupling on its heavy atoms can change the masses markedly.", "Spin–orbit coupling splits a degenerate valence top, and can make the holes' density-of-states mass lighter.", "Coordinates of k are in the reciprocal axes of the conventional cell.", "The remaining notes are on the crystal's structure and ground state.", "The gap in r²SCAN is typically 20 to 30% too narrow, by our tests.", "With spin–orbit coupling a gap in r²SCAN is usually too narrow, so it needn't be nearer the real one than the gap without."], "caution": "The crystal's structure or ground state is in some doubt; see the notes after the results.", "values": {"electron_mass_mₑ": 0.45, "electron_masses_by_direction_mₑ": {"in the ab plane": 0.44, "along c": 0.48}, "electron_density_of_states_mass_mₑ": 1.5, "effective_density_of_conduction_states_at_300_K_per_cm3": 4.6e+19, "conduction_bottom_at": "zone-boundary point k = (0, 0.5, 1)", "distance_to_the_next_conduction_band_eV": 2.75, "hole_mass_mₑ": 0.48, "hole_masses_by_direction_mₑ": {"in the ab plane": 0.51, "along c": 0.44}, "hole_density_of_states_mass_mₑ": 0.87, "effective_density_of_valence_states_at_300_K_per_cm3": 2e+19, "valence_top_at": "Γ", "distance_to_the_next_valence_band_eV": 0.0}, "structure": {"cell": {"a": 4.621, "c": 12.071}, "sites": [["Ca", "3a", 0, 0, 0], ["Pt", "3b", 0, 0, 0.5], ["H", "18h", 0.1652, 0.8348, 0.2424]], "relaxed_in": "r²SCAN", "starting_structure": "a calculated one, made by putting other elements into a structure from the Materials Project or the Crystallography Open Database and relaxing it with the learned potential PET-OMat"}, "ground_state": {"method": "r²SCAN", "program": "dft", "energy_above_hull_meV_per_atom": 18, "magnetic_order": "none"}, "notes_on_the_results": {"notes": ["Two bands meet at the valence top, to within 5 meV.", "The remaining notes are on the crystal's structure and ground state.", "The crystal lies 18 meV per atom above another structure of this formula, one from our own calculations in space group F-43m."]}, "run_times": {"this_property": ["r²SCAN single point with band energies, 6 runs (8 atoms, 5×5×5 k-mesh): from 3 s (bands at 19 k-points) to 7 s (bands at 320 k-points) on 4 vCPUs (Intel Xeon), summing to 29 s.", "BoltzTraP2, band interpolation and Boltzmann transport (8 atoms, 3 bands, 542 irreducible k-points): 60 s on 4 vCPUs (AMD EPYC).", "Together these used 5.9 vCPU-minutes."]}}